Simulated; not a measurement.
{"formula": "MgIrIn", "space_group": "P4_2/mmc", "property": "optical response and colour of a metal", "method": {"name": "r²SCAN", "program": "dft", "known_error": "In our tests on 21 metals, its reflectance near 633 nm missed the measured one by 4 percentage points in the median, but by 19 to 28 in copper, TiN and AuAl₂, and in an earlier test by 38 in VN."}, "notes": ["The spectrum is that of independent particles, without local fields or spin–orbit coupling. The free electrons' damping isn't calculated, but taken as 0.1 eV. The transitions between bands are smeared by 0.1 eV, and their lifetimes, which would smooth peaks and dips, are left out.", "A reflectance is a flat surface's at normal incidence, and the colour is that of its mirror reflection in daylight. They and ε are means over polarisations. The film is free-standing and has that mean ε, and the sunlight is AM1.5G. The sphere is far smaller than the wavelength, and a value for a range is a mean over photon energy.", "The lowest plasmon is taken as the first energy at which ε₁ rises through zero with an ε₂ under 2, or under 5 if that zero is sharp. The strongest peak of energy loss can lie far higher. Over 8 eV ε₁ often grazes zero, so the plasmon can be many eV wide, and another zero could have counted. Its energy hasn't been tested against measurement."], "caution": "The crystal's structure or ground state is in some doubt; see the notes after the results.", "structure": {"cell": {"a": 4.55, "c": 5.913}, "sites": [["Mg", "2c", 0, 0.5, 0], ["Ir", "2e", 0, 0, 0.25], ["In", "2d", 0, 0.5, 0.5]], "relaxed_in": "r²SCAN", "starting_structure": "a guess, made by putting other elements into another crystal's structure, and relaxing or resizing it with learned potentials"}, "values": {"unscreened_plasma_energy_of_free_electrons_eV": 6.3, "least_unscreened_plasma_energy_over_polarisations_eV": 4.6, "polarisation_of_plasmon_and_onset": "across c", "lowest_plasmon_eV": 12.66, "interband_onset_eV": null, "reflectance_percent": {"450 nm": 30, "550 nm": 39, "633 nm": 51, "650 nm": 52}, "permittivity_at_633_nm": {"ε1": -2.8, "ε2": 5.5}, "interband_ε2": {"0.5 eV": 7.9, "0.75 eV": 3.0, "1 eV": 4.2, "1.25 eV": 4.3, "1.5 eV": 4.4, "2 eV": 5.0, "3 eV": 4.7, "5 eV": 7.2}, "plasmonic_quality_−ε1/ε2_at_633_nm": 0.5, "colour_CIELAB": {"L*": 70, "a*": 5, "b*": 13, "C*": 14}, "sunlight_absorbed_by_an_opaque_piece_percent": 40, "daylight_through_a_10_nm_film_percent": 59, "width_of_hyperbolic_range_eV": 0.0, "absorption_of_a_small_sphere_in_water_um2_per_um3": {"400 to 700 nm": 31, "700 to 1350 nm": 8.7}, "mean_interband_ε2_from_800_to_2500_nm": 4.3}, "ground_state": {"method": "r²SCAN", "program": "dft", "energy_above_hull_meV_per_atom": 0, "magnetic_order": "none"}, "notes_on_the_results": {"notes": ["The free electrons' plasma energy is 6.30 eV (7.0 across c and 4.6 along c). The plasmon is given for light polarised across c, where the crystal conducts best. That polarisation's ε₁ first rises through zero at 2.84 eV, but with an ε₂ of 4.8 that is too damped to count as a plasmon. With such a loss a zero counts only if its width is under a fifth of its energy, and this one's width is 2.05 eV. The lowest zero that is sharp, or has little loss, is the plasmon at 12.66 eV.", "Up to 8 eV, the mean ε₂ of the transitions between bands has a local peak of 12 at 4.4 eV. For light polarised across c, the ε₂ of the transitions between bands is already over 1 at 0.3 eV, the lowest energy that is looked at, so no onset is given. A clear window, in which it stays under 1 just above the plasmon, is looked for only where the plasmon lies under 5 eV.", "At 633 nm, by axis, ε is −5.6 + 5.2i across c and 2.8 + 6.2i along c. Depending on the polarisation, it reflects 62% across c and 28% along c, a contrast of 34 points.", "Between 0.5 and 5 eV, a small sphere of it in water absorbs with its most prominent peak at 2.20 eV, where its cross-section for each volume is 35 μm² per μm³ and ε is −3.1 + 5.3i for the polarisation that absorbs most. By 5 eV that cross-section has risen further, to 69. The sphere's plasmon needs ε₁ near −3.5 and a small ε₂.", "From 1.61 eV to 2.83 eV, ε₁ is negative for one polarisation and positive for another, and that is the widest of several such stretches. But to count as hyperbolic it has to be larger in size than ε₂ in both, and no such range is 0.05 eV wide. Within that stretch it comes nearest at 2.18 eV, where ε is −3.2 + 5.3i across c and 3.4 + 5.6i along c.", "The remaining notes are on the crystal's structure and ground state.", "Learned potentials relaxed some other structures of this formula and put them higher, and DFT didn't calculate them, so one may still be lower."]}, "run_times": {"this_property": ["r²SCAN single point with independent-particle optics (6 atoms, 490 k-points, 245-point k-mesh for the optics, 88 bands, k·p interpolation between the k-points): 57 s on 4 vCPUs (AMD EPYC)."]}}